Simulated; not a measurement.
{"formula": "BaPd2P4", "space_group": "I4/mmm", "property": "surface energy and work function", "of": {"face": "(1 1 0)", "terminations": ["Ba, with 2 P at 1.10 Å beneath it as cut", "2 P, with 2 Pd at 1.32 Å beneath it as cut"]}, "method": {"name": "r²SCAN on a slab", "program": "dft", "known_error": "In our r²SCAN tests, work functions were 0.2 eV too low on average and up to 0.7 (37 faces of 16 crystals), and five elements' mean surface energies within 21% of measurement; compounds' are untested."}, "notes": ["The surface stress is rough: in our test on one face of a metal, it went from 0.8 to 1.9 N/m with the mesh and the thickness.", "The slab's two sides differ, so its energy and stress are their means, and any pair of numbers is in the order of the terminations.", "The slab is bare and stoichiometric. A learned potential (PET-OMat) chose its cut and starting positions, from which r²SCAN relaxed it, with its middle held. A reconstruction may have been missed, and no other thickness was tried."], "values": {"mean_surface_energy_J_per_m2": 0.72, "work_function_eV": [1.81, 5.29], "mean_tensile_surface_stress_averaged_over_directions_N_per_m": -0.5, "outer_atoms_move_out_from_slab_middle_A": [{"Ba": -0.49}, {"P": -0.22}]}, "structure": {"cell": {"a": 6.845, "c": 5.962}, "sites": [["Ba", "2a", 0, 0, 0], ["Pd", "4d", 0, 0.5, 0.25], ["P", "8j", 0.2732, 0.5, 0]], "relaxed_in": "r²SCAN", "starting_structure": "a calculated one from the Materials Project", "slab": {"atoms": 21, "thickness_A": 14.5, "surface_cell": {"a": 5.68, "b": 5.68, "gamma": 116.7}}}, "ground_state": {"method": "r²SCAN", "program": "dft", "energy_above_hull_meV_per_atom": 21, "magnetic_order": "none"}, "notes_on_the_results": {"notes": ["The cut breaks 13.9 Ba–P (3.36 Å) and 6.9 P–P (2.20 Å) bonds per nm², besides 13.9 Ba–P (3.90 Å) contacts, for the two new faces together.", "Another cut of this face gives 0.63 J/m²."]}, "run_times": {"this_property": ["The learned potential PET-OMat, first guess at the structure, which DFT may not use (7 atoms): 13 s on 4 vCPUs (Intel Xeon).", "The learned potential PET-OMat, screening and relaxations of candidate slabs, 3 runs (at most 112 atoms): from 42 s (1 face) to 4.3 min (12 faces) on 16 vCPUs (Intel Xeon), summing to 6.0 min.", "r²SCAN relaxation in a fixed cell, 4 runs (cell with vacuum): from 29 s (21 atoms, 49 k-points, 5 steps) to 87 s (42 atoms, 28 k-points, 8 steps) on 16 vCPUs (AMD EPYC), summing to 3.8 min.", "r²SCAN single point, 5 runs: from 23 s (21 atoms, 100 k-points, cell with vacuum) to 87 s (42 atoms, 60 k-points, cell with vacuum) on 16 vCPUs, summing to 4.3 min.", "r²SCAN single point, 2 runs (7 atoms): 30 s (1,400 k-points) and 66 s (1,440 k-points) on 4 vCPUs.", "r²SCAN single point (42 atoms, 48 k-points, cell with vacuum): 5 s on one H100 GPU.", "Together these used 3.9 vCPU-hours and 5 s of an H100.", "These runs were for 4 cuts of its faces together."]}}